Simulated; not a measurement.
{"formula": "HfFeSb", "space_group": "P-62m", "property": "plasma frequency and Fermi velocity", "method": {"name": "r²SCAN", "program": "The DFT code and BoltzTraP2 26.3.1", "known_error": "In our tests on 28 metals, its plasma frequencies missed the measured ones by 13% in the median and were mostly too high, most of all in the magnets Fe and FeSn, at 1.7 and 2.6 times the measured."}, "notes": ["BoltzTraP2 interpolated the bands from 780 irreducible k-points. The sums over the Fermi surface are at 300 K, without spin–orbit coupling. The plasma frequency is Drude's, unscreened. All electrons are taken to have one mean free path λ, which isn't calculated. Correlations that make electrons heavier are left out.", "These are the figures of the magnetic order that is given, and can change much with that order.", "The remaining notes are on the crystal's structure and ground state.", "r²SCAN puts the magnetic metals Cr, Fe and Co too low in energy beside many of their compounds, so one that has been made can seem unstable, most of all where that element is among its competing phases.", "r²SCAN can give a metal moments that are too large, or that the real one lacks, and can choose the wrong order."], "caution": "The crystal's structure or ground state is in some doubt; see the notes after the results.", "structure": {"cell": {"a": 7.003, "c": 3.849}, "sites": [["Hf", "3f", 0.4079, 0, 0], ["Fe", "3g", 0.7431, 0, 0.5], ["Sb", "1a", 0, 0, 0], ["Sb", "2d", "1/3", "2/3", 0.5]], "relaxed_in": "r²SCAN", "starting_structure": "a guess, made by putting other elements into a known structure and scaling its cell"}, "values": {"plasma_frequency_eV": 1.71, "rms_fermi_velocity_1e5_m_per_s": 2.21, "resistivity_times_mean_free_path_1e-16_ohm_m2": 39.6, "lowest_plasma_frequency_eV": 1.26, "highest_plasma_frequency_eV": 2.38, "resistivity_times_mean_free_path_along_best_axis_1e-16_ohm_m2": 22.1, "resistivity_times_mean_free_path_along_worst_axis_1e-16_ohm_m2": 65.4}, "ground_state": {"method": "r²SCAN", "program": "dft", "energy_above_hull_meV_per_atom": 153, "magnetic_order": "antiferromagnetic"}, "notes_on_the_results": {"notes": ["The plasma frequency is 1.26 eV in the ab plane and 2.38 along c, with a root mean square of 1.71. On their own k-mesh, these sums have 0.42 states per eV and atom at the Fermi level.", "The resistivity times λ is 65.4 × 10⁻¹⁶ Ω m² in the ab plane and 22.1 along c, with a harmonic mean of 39.6.", "The remaining notes are on the crystal's structure and ground state.", "Another structure of this formula, one from OQMD in space group F-43m, lies 71 meV per atom below the crystal.", "A non-collinear magnetic order, of which none was calculated, is likely to be lower.", "In its magnetic order, a distortion strains the crystal by up to 0.3% and shifts atoms by up to 0.05 Å, which is averaged out in the structure that is given."]}, "run_times": {"this_property": ["r²SCAN single point with band energies, 8 runs (18 atoms, 270 k-points, spin-polarised): from 1.7 min (bands at 120 k-points) to 4.9 min (bands at 320 k-points) on 16 vCPUs, summing to 25 min.", "BoltzTraP2, band interpolation and Boltzmann transport, 4 runs (18 atoms, 16 bands): from 4 s (54 irreducible k-points) to 8 s (780 irreducible k-points) on 4 vCPUs (AMD EPYC), summing to 23 s.", "Together these used 6.7 vCPU-hours."]}}